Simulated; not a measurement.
{"formula": "UBN", "space_group": "Cmcm", "property": "electric field gradients and quadrupole couplings", "method": {"name": "r²SCAN", "program": "dft", "known_error": "In our tests on 74 crystals, none a known magnet or with a U, 83 quadrupole couplings lay typically 10% from the measured ones, but small ones can be far off, and in four salts with nearly degenerate d orbitals Fe's Mössbauer splittings were mostly 1.6 to 3 times too large."}, "notes": ["The gradients are for atoms at rest. Vzz is the tensor's principal value of largest size. A coupling is the size of eQVzz/h, for the isotope's tabulated quadrupole moment Q (Stone, IAEA, INDC(NDS)-0833, 2021).", "Spin–orbit coupling is left out, which can move the gradients at and beside U. In our tests it moved some heavy elements' by next to nothing, and Bi's in Bi₂Se₃ by over half.", "The gradients are those of the magnetic state, whose order, uneven filling of the orbitals or slight distortion can give a site a gradient or an asymmetry that the structure's symmetry forbids. Where it makes a site's atoms differ, the largest is given. An NQR line leaves out the hyperfine field of that order, which would split it.", "The remaining notes are on the crystal's structure and ground state.", "A partly filled 5f shell has several states in r²SCAN, and a calculation can end in one that is up to 0.1 eV per atom above the lowest, with another gap and another ranking of the magnetic orders. In our tests, r²SCAN's volumes for metals with moments on uranium ran from 4% too small to 7% too large. In our tests against measurement, r²SCAN bound U₂N₃ too strongly, by 0.12 to 0.15 eV per atom, though it had UN's formation energy right.", "DFT can miss strong correlation in the 5f bands of uranium, so the real states at the Fermi level may be quite different.", "r²SCAN can give a metal moments that are too large, or that the real one lacks, and can choose the wrong order."], "caution": "Some of these results are doubtful; see the notes after them.", "values": {"sites": {"U": {"Vzz_1e21_V_per_m2": null}, "B": {"Vzz_1e21_V_per_m2": -0.16, "asymmetry": 0.62, "Vzz_axis": "along b (towards a neighbouring N)", "isotope": "11B", "quadrupole_coupling_size_MHz": 0.161, "highest_NQR_line_MHz": 0.086}, "N": {"Vzz_1e21_V_per_m2": -0.93, "asymmetry": 0.28, "isotope": "14N", "quadrupole_coupling_size_MHz": 0.46, "highest_NQR_line_MHz": 0.377}}}, "structure": {"cell": {"a": 3.697, "b": 11.782, "c": 3.281}, "sites": [["U", "4c", 0, 0.1363, 0.25], ["B", "4c", 0, 0.4641, 0.25], ["N", "4c", 0, 0.3362, 0.25]], "relaxed_in": "r²SCAN", "starting_structure": "a measured one from the Crystallography Open Database"}, "ground_state": {"method": "r²SCAN", "program": "dft", "energy_above_hull_meV_per_atom": 0, "magnetic_order": "antiferromagnetic"}, "notes_on_the_results": {"notes": ["In 10²¹ V/m², Vzz comes out as +32.6 (asymmetry 0.49) at U. That isn't given as a value, since the f shell may be partly filled, and this calculation can't be relied on for which of its orbitals are filled.", "By Löwdin's projections, B's p orbital along the axis of Vzz holds 0.73 electrons, and the two across it 0.82 each on average. These counts move charge from anions to cations, so they compare only between sites with like neighbours, and to about 0.03 electron. In our tests an imbalance of under 0.2 electron followed the gradient poorly.", "At N, a coarser mesh of k-points may change the gradient by up to a quarter, or by 0.04 × 10²¹ V/m² where it is small.", "The remaining notes are on the crystal's structure and ground state.", "The ground state's moments on uranium are the spins alone, without the orbital moments that spin–orbit coupling brings. The real moments on uranium, and their order, may be quite different, and in many such metals they vanish.", "Spin–orbit coupling takes the ground state's density of states at the Fermi level from 0.28 to 0.35 per eV per atom."]}, "run_times": {"this_property": ["r²SCAN single point with electric field gradients, 2 runs (12 atoms, spin-polarised): 44 s (600 k-points) and 78 s (1,296 k-points) on 16 vCPUs (AMD EPYC).", "r²SCAN single point (12 atoms, 600 k-points, spin-polarised): 47 s on 16 vCPUs (AMD EPYC).", "Together these used 45 vCPU-minutes."]}}